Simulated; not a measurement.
{"material": "amorphous Be₀.₇Y₀.₃O₁.₁₅ on monolayer MoS₂", "family": "amorphous insulators on monolayer channels", "design": {"channel": "MoS2", "host": "Be", "guest": "Y", "share": 0.3, "nitrogen": 0}, "what": "one cell of amorphous Be₀.₇Y₀.₃O₁.₁₅", "formula": "Be42Y18O69", "method": "Quenched from the melt with the learned potential PET-MAD, which also gave the vibrations, and relaxed with its cell in r²SCAN (our DFT code). The gap with vibrations is from one snapshot, so its difference from the gap at rest is noisy. A gap is at Γ. It passes over one filled level for every 20 anions, and up to as many empty ones that are spread over fewer than ten atoms. The optical permittivity is from r²SCAN in VASP.", "check_against_measurements": {"summary": "This method failed its check, against 20 barriers for holes by photoemission on MoS₂ and WS₂ of one or more layers. A change of insulator was 1.31 eV off (root mean square), where 0.5 was allowed and predicting no change gives 1.28. The values were 1.0 eV off, and the worst, one each of TiO₂ and ZnO, 2.5 eV. Three changes of channel on silica were 0.95 eV off, against 0.57. Six conduction edges by internal photoemission were from 0.4 eV too low to 1.4 eV too high. These figures are from before hydrogen was tethered to the anions in the melt. The channel's gap, which the barrier for electrons subtracts, is unchecked, as are the density, the permittivity and the bonds.", "properties": {}}, "caveats": ["By our own rule, a cell is partly crystallised if its cations' strongest Bragg peak is over half a perfect crystal's. Glassy ones have 0.15 to 0.4 of it, and some lie between.", "The hybrid's gaps of these glasses can miss those of real films by about 2 eV either way. Silica's is 9.9 eV against a measured 8.9 (Afanas'ev and Stesmans, 2000)."], "quench_ps": 14.7, "partly_crystallised": false, "density_g_cm3": 3.742, "optical_permittivity_zz": 3.181, "gap_ev": {"r2scan": 4.748, "hse06": 5.837, "dielectric_dependent_pbe0": 7.19, "dielectric_dependent_pbe0_with_vibrations": 7.017}, "cations": {"Be": {"anions_around": 3.595, "median_bond_angstrom": 1.619}, "Y": {"anions_around": 7.278, "median_bond_angstrom": 2.332}}, "largest_force_left_ev_angstrom": 0.038, "structure_from_learned_potential": {"lattice_angstrom": [[11.129, 0.0, 0.0], [0.0, 11.129, 0.0], [0.0, 0.0, 11.129]], "sites_fractional": [["O", 0.552, 0.2124, 0.37], ["Be", 0.1507, 0.4095, 0.8289], ["Be", 0.5685, 0.7661, 0.5566], ["O", 0.9194, 0.4848, 0.2738], ["O", 0.7612, 0.4201, 0.6815], ["Be", 0.6549, 0.1045, 0.3888], ["Be", 0.6547, 0.4109, 0.7722], ["Be", 0.72, 0.7318, 0.7424], ["O", 0.4248, 0.3455, 0.2151], ["O", 0.5842, 0.0583, 0.7405], ["Y", 0.2957, 0.8183, 0.408], ["Be", 0.9274, 0.093, 0.0605], ["Y", 0.4172, 0.3146, 0.7817], ["O", 0.6067, 0.7863, 0.6919], ["O", 0.7875, 0.1419, 0.3428], ["O", 0.6957, 0.8054, 0.4728], ["O", 0.1089, 0.8104, 0.2874], ["Be", 0.6729, 0.0165, 0.0532], ["Be", 0.094, 0.2489, 0.1979], ["O", 0.5152, 0.6087, 0.1537], ["Be", 0.1714, 0.6615, 0.6681], ["O", 0.2435, 0.0137, 0.3683], ["O", 0.1606, 0.5158, 0.9178], ["O", 0.2277, 0.3691, 0.7215], ["O", 0.2809, 0.6005, 0.1424], ["Be", 0.5475, 0.3245, 0.2826], ["Y", 0.3041, 0.6559, 0.9358], ["O", 0.5218, 0.633, 0.5352], ["Y", 0.2728, 0.371, 0.049], ["Y", 0.9209, 0.1462, 0.4916], ["O", 0.1828, 0.7811, 0.0397], ["O", 0.2519, 0.0212, 0.9748], ["O", 0.3873, 0.6428, 0.3547], ["Be", 0.282, 0.8197, 0.674], ["Y", 0.6025, 0.5872, 0.3487], ["O", 0.1229, 0.1488, 0.5314], ["Be", 0.9889, 0.8493, 0.3705], ["O", 0.3953, 0.8663, 0.7417], ["O", 0.7418, 0.7197, 0.8785], ["Be", 0.0555, 0.4971, 0.2299], ["Be", 0.1536, 0.0082, 0.4898], ["O", 0.8216, 0.0255, 0.6698], ["Y", 0.9462, 0.8701, 0.6367], ["Be", 0.5153, 0.4961, 0.5824], ["O", 0.8674, 0.3518, 0.5041], ["O", 0.9619, 0.7883, 0.8244], ["O", 0.2317, 0.9234, 0.5814], ["Be", 0.7305, 0.84, 0.3299], ["Be", 0.685, 0.0388, 0.6501], ["Be", 0.7811, 0.5734, 0.927], ["O", 0.6631, 0.1091, 0.9574], ["Be", 0.7625, 0.2031, 0.9741], ["Y", 0.9704, 0.5402, 0.4756], ["Be", 0.5392, 0.2829, 0.4974], ["O", 0.3729, 0.4707, 0.5152], ["Be", 0.6141, 0.1468, 0.8382], ["O", 0.8283, 0.7063, 0.6599], ["O", 0.2016, 0.7495, 0.776], ["Be", 0.3189, 0.1033, 0.8894], ["O", 0.751, 0.305, 0.0622], ["O", 0.5808, 0.9179, 0.079], ["O", 0.2537, 0.3005, 0.419], ["O", 0.6978, 0.7296, 0.2526], ["Y", 0.1331, 0.1903, 0.721], ["O", 0.0455, 0.6092, 0.6586], ["Be", 0.9057, 0.1043, 0.7696], ["O", 0.7667, 0.5692, 0.4721], ["Be", 0.8632, 0.7708, 0.9207], ["Be", 0.9459, 0.6479, 0.759], ["O", 0.6517, 0.4074, 0.2602], ["Be", 0.3815, 0.6133, 0.5092], ["Be", 0.7958, 0.7043, 0.5135], ["O", 0.891, 0.1565, 0.9184], ["O", 0.3973, 0.0473, 0.1577], ["Y", 0.603, 0.4358, 0.0625], ["O", 0.8548, 0.8037, 0.0541], ["O", 0.9829, 0.2215, 0.1057], ["O", 0.0446, 0.5975, 0.1089], ["O", 0.9228, 0.569, 0.8845], ["O", 0.2781, 0.6916, 0.5745], ["O", 0.6011, 0.4051, 0.5061], ["O", 0.8009, 0.0355, 0.1216], ["O", 0.5181, 0.4775, 0.7202], ["O", 0.9314, 0.226, 0.6891], ["O", 0.3656, 0.213, 0.9646], ["Y", 0.1104, 0.8982, 0.8967], ["Be", 0.3954, 0.675, 0.2035], ["O", 0.0995, 0.2975, 0.9001], ["Y", 0.3601, 0.1619, 0.3077], ["Be", 0.8576, 0.3333, 0.6455], ["Be", 0.9926, 0.2462, 0.9677], ["O", 0.1382, 0.3892, 0.1888], ["O", 0.0129, 0.979, 0.0723], ["O", 0.6319, 0.0515, 0.5212], ["Y", 0.4302, 0.0213, 0.6272], ["Be", 0.6079, 0.925, 0.4508], ["O", 0.7595, 0.5741, 0.0711], ["O", 0.0146, 0.9584, 0.4681], ["O", 0.9266, 0.7369, 0.4466], ["O", 0.3811, 0.8224, 0.2024], ["O", 0.03, 0.024, 0.7647], ["Y", 0.2833, 0.4764, 0.3201], ["O", 0.3165, 0.1248, 0.7572], ["Y", 0.8796, 0.6683, 0.2028], ["Y", 0.1918, 0.9462, 0.1709], ["Be", 0.1362, 0.2309, 0.4213], ["Be", 0.7384, 0.4421, 0.539], ["O", 0.0333, 0.2279, 0.3324], ["O", 0.4803, 0.8722, 0.4893], ["Be", 0.0335, 0.5596, 0.9703], ["O", 0.2192, 0.1804, 0.1588], ["Be", 0.3156, 0.1205, 0.0676], ["O", 0.4192, 0.4673, 0.9357], ["Be", 0.1594, 0.6792, 0.1347], ["Be", 0.8936, 0.9154, 0.1279], ["Be", 0.7837, 0.0184, 0.265], ["Be", 0.5238, 0.5475, 0.8458], ["O", 0.6601, 0.5046, 0.8835], ["O", 0.1167, 0.5554, 0.3515], ["O", 0.8706, 0.8925, 0.2786], ["O", 0.4282, 0.2466, 0.5743], ["O", 0.6536, 0.9689, 0.3184], ["Be", 0.4986, 0.7849, 0.7759], ["O", 0.4908, 0.6879, 0.8784], ["Y", 0.633, 0.7339, 0.0522], ["O", 0.6084, 0.2822, 0.818], ["Be", 0.4625, 0.9258, 0.1511], ["Be", 0.3306, 0.3411, 0.5317], ["Y", 0.8391, 0.3131, 0.2368]]}, "structure_after_r2scan": {"lattice_angstrom": [[11.15, 0.096, 0.128], [0.096, 11.182, -0.123], [0.128, -0.123, 10.977]], "sites_fractional": [["O", 0.549, 0.2096, 0.3666], ["Be", 0.1562, 0.4075, 0.818], ["Be", 0.5699, 0.7656, 0.5589], ["O", 0.9198, 0.4832, 0.2712], ["O", 0.7556, 0.4153, 0.6806], ["Be", 0.6511, 0.1033, 0.389], ["Be", 0.652, 0.4164, 0.7759], ["Be", 0.7186, 0.7331, 0.7439], ["O", 0.4198, 0.3428, 0.2183], ["O", 0.5736, 0.09, 0.7415], ["Y", 0.3037, 0.8189, 0.4061], ["Be", 0.9349, 0.0933, 0.0625], ["Y", 0.4245, 0.305, 0.7803], ["O", 0.6057, 0.7905, 0.6961], ["O", 0.7855, 0.1377, 0.346], ["O", 0.6977, 0.8073, 0.4754], ["O", 0.1118, 0.7974, 0.2737], ["Be", 0.681, 0.0126, 0.0519], ["Be", 0.0964, 0.2505, 0.1979], ["O", 0.5152, 0.5992, 0.1505], ["Be", 0.1729, 0.6659, 0.6665], ["O", 0.2448, 0.0079, 0.3656], ["O", 0.1624, 0.514, 0.9093], ["O", 0.2316, 0.364, 0.7009], ["O", 0.2783, 0.6056, 0.1482], ["Be", 0.5446, 0.3202, 0.2783], ["Y", 0.2982, 0.6539, 0.9432], ["O", 0.5222, 0.6333, 0.5391], ["Y", 0.2795, 0.3719, 0.051], ["Y", 0.9208, 0.1408, 0.4886], ["O", 0.1809, 0.7851, 0.0405], ["O", 0.2539, 0.0207, 0.9762], ["O", 0.3914, 0.6407, 0.3554], ["Be", 0.2825, 0.8226, 0.6743], ["Y", 0.6006, 0.5811, 0.3457], ["O", 0.1195, 0.1446, 0.5262], ["Be", 0.9904, 0.8415, 0.3655], ["O", 0.3936, 0.8708, 0.743], ["O", 0.7428, 0.7244, 0.8807], ["Be", 0.0567, 0.4988, 0.2268], ["Be", 0.1539, 0.0049, 0.4879], ["O", 0.8142, 0.0293, 0.6711], ["Y", 0.939, 0.8698, 0.6344], ["Be", 0.5113, 0.4949, 0.5828], ["O", 0.8643, 0.3481, 0.4986], ["O", 0.9618, 0.7907, 0.8202], ["O", 0.2348, 0.9274, 0.582], ["Be", 0.7304, 0.8382, 0.3294], ["Be", 0.6783, 0.0521, 0.6533], ["Be", 0.7827, 0.5785, 0.924], ["O", 0.6743, 0.1051, 0.9561], ["Be", 0.7732, 0.1971, 0.9764], ["Y", 0.9672, 0.5375, 0.4757], ["Be", 0.5314, 0.2847, 0.4944], ["O", 0.3708, 0.4754, 0.5208], ["Be", 0.6148, 0.1594, 0.8512], ["O", 0.8274, 0.7047, 0.6577], ["O", 0.2024, 0.7517, 0.777], ["Be", 0.318, 0.1019, 0.8895], ["O", 0.7618, 0.3013, 0.0632], ["O", 0.5882, 0.9174, 0.0765], ["O", 0.2423, 0.3099, 0.4309], ["O", 0.6941, 0.7276, 0.2537], ["Y", 0.1306, 0.1831, 0.7181], ["O", 0.0493, 0.6118, 0.6548], ["Be", 0.9046, 0.1037, 0.7667], ["O", 0.7629, 0.5667, 0.4716], ["Be", 0.8651, 0.7709, 0.9206], ["Be", 0.9501, 0.6505, 0.7573], ["O", 0.6488, 0.4016, 0.2561], ["Be", 0.3832, 0.6157, 0.5108], ["Be", 0.7939, 0.7025, 0.5108], ["O", 0.9001, 0.1536, 0.9171], ["O", 0.4014, 0.0477, 0.1612], ["Y", 0.6112, 0.4275, 0.0525], ["O", 0.864, 0.8018, 0.0551], ["O", 0.9893, 0.2216, 0.1043], ["O", 0.0476, 0.5986, 0.1085], ["O", 0.9255, 0.5738, 0.8819], ["O", 0.2791, 0.6977, 0.5726], ["O", 0.5982, 0.4033, 0.5029], ["O", 0.8058, 0.0348, 0.1221], ["O", 0.517, 0.4715, 0.7214], ["O", 0.929, 0.2248, 0.6859], ["O", 0.3695, 0.2093, 0.9652], ["Y", 0.1097, 0.8982, 0.895], ["Be", 0.397, 0.6699, 0.2025], ["O", 0.1024, 0.2983, 0.8913], ["Y", 0.3543, 0.1656, 0.3155], ["Be", 0.855, 0.3308, 0.6416], ["Be", 0.9978, 0.2468, 0.9654], ["O", 0.1402, 0.3889, 0.1882], ["O", 0.0174, 0.9795, 0.0758], ["O", 0.6256, 0.0516, 0.5235], ["Y", 0.428, 0.0215, 0.6268], ["Be", 0.609, 0.9243, 0.4531], ["O", 0.7609, 0.5725, 0.0686], ["O", 0.0182, 0.9502, 0.465], ["O", 0.9242, 0.7323, 0.4397], ["O", 0.391, 0.8195, 0.1987], ["O", 0.0274, 0.02, 0.7567], ["Y", 0.2816, 0.4779, 0.3266], ["O", 0.3116, 0.1254, 0.757], ["Y", 0.8772, 0.6644, 0.2], ["Y", 0.1967, 0.948, 0.1682], ["Be", 0.1298, 0.2371, 0.4252], ["Be", 0.7343, 0.4396, 0.5367], ["O", 0.0315, 0.2289, 0.3325], ["O", 0.4819, 0.8706, 0.489], ["Be", 0.0364, 0.5601, 0.9679], ["O", 0.2216, 0.1789, 0.1634], ["Be", 0.3205, 0.1195, 0.0706], ["O", 0.4172, 0.4656, 0.9348], ["Be", 0.1516, 0.6947, 0.153], ["Be", 0.8989, 0.9139, 0.1285], ["Be", 0.7838, 0.0155, 0.2656], ["Be", 0.517, 0.5483, 0.8475], ["O", 0.6577, 0.5178, 0.8808], ["O", 0.1132, 0.5563, 0.3524], ["O", 0.8708, 0.8902, 0.2792], ["O", 0.4215, 0.2495, 0.5731], ["O", 0.6538, 0.9665, 0.3184], ["Be", 0.4939, 0.7866, 0.7792], ["O", 0.4822, 0.6883, 0.8777], ["Y", 0.627, 0.7285, 0.0547], ["O", 0.61, 0.2967, 0.8488], ["Be", 0.4693, 0.9269, 0.151], ["Be", 0.3101, 0.3531, 0.5574], ["Y", 0.84, 0.3118, 0.2436]]}, "run_times": ["r²SCAN and HSE06 on the channel in our DFT code, 2 runs (3 to 12 atoms): 8 to 30 s each on 16 vCPUs (AMD EPYC, Intel Xeon).", "melt, quench and vibrations of the glass with PET-MAD, 6 runs (129 atoms): 2,192 to 3,341 s each on 4 vCPUs (AMD EPYC).", "r²SCAN relaxation of the glass in our DFT code, 6 runs (129 atoms): 73 to 225 s each on 16 vCPUs (AMD EPYC, Intel Xeon).", "levels of the glass in our DFT code, once with HSE06 and twice with dielectric-dependent PBE0, 6 runs (129 atoms): 179 to 435 s each on 16 vCPUs (AMD EPYC, Intel Xeon).", "melt and quench of the film with PET-MAD, 16 runs (154 atoms): 1,978 to 3,199 s each on 4 vCPUs (AMD EPYC).", "relaxation of the sheet on the film with PET-MAD and D3, 16 runs (190 atoms): 588 to 1,323 s each on 4 vCPUs (AMD EPYC).", "r²SCAN+rVV10 relaxation of the stack in our DFT code, 16 runs (190 atoms): 67 to 285 s each on 16 vCPUs (AMD EPYC)."]}